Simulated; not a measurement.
{"formula": "Sc2CrIrO8", "space_group": "Cmmm", "property": "magnetic moments under pressure", "method": {"name": "r²SCAN, from cells of slightly less and more volume with the shape and atoms relaxed, at 0 K", "program": "dft", "known_error": "In our tests of r²SCAN on three strongly magnetic metals, the net moment's fall with pressure was within 12% of the measured one in two of them, but three times too small in YFe₂, and in 29 crystals whose d ln m/d ln V was 1 or more, another meta-GGA found no magnetic order in half, and typically differed by a factor of two in the rest."}, "notes": ["The values leave out spin–orbit coupling.", "The remaining notes are on the crystal's structure and ground state.", "Without a U, r²SCAN can turn an insulating oxide or halide with moments into a metal.", "The magnetic orders were compared without spin–orbit coupling, which is strong on Ir, and can change which is lowest.", "r²SCAN can give a metal moments that are too large, or that the real one lacks, and can choose the wrong order."], "caution": "The crystal's structure or ground state is in some doubt; see the notes after the results.", "structure": {"cell": {"a": 6.462, "b": 6.658, "c": 6.167}, "sites": [["Sc", "4k", 0, 0, 0.2453], ["Cr", "2b", 0.5, 0, 0], ["Ir", "2c", 0.5, 0, 0.5], ["O", "4g", 0.2181, 0, 0], ["O", "4h", 0.2085, 0, 0.5], ["O", "8n", 0, 0.3192, 0.2432]], "relaxed_in": "r²SCAN", "starting_structure": "a calculated one from the Alexandria database"}, "values": {"log_moment_slope_with_log_volume": 0.52, "hydrostatic_bulk_modulus_GPa": 201}, "ground_state": {"method": "r²SCAN", "program": "dft", "energy_above_hull_meV_per_atom": 123, "magnetic_order": "antiferromagnetic", "kind_of_order_is_decided_in_this_method": false}, "notes_on_the_results": {"notes": ["With 2% less and more volume (steps of 0.02 in ln V), and the shape and atoms relaxed, in the same magnetic order, the pressure changes by +4.24 and −3.79 GPa, which is a bulk modulus of 201 GPa. Each 1% of volume changes a by 0.31%, b by 0.49% and c by 0.19%.", "The integral of the spin density's size, which is 0.26 μB per atom, changes by −0.86% when squeezed and by +1.23% when stretched, so d ln m/d ln V is 0.52.", "The remaining notes are on the crystal's structure and ground state.", "The magnetic order is undecided, since the lowest states are too close to rank with confidence."]}, "run_times": {"this_property": ["r²SCAN relaxation in a fixed cell, 7 runs (24 atoms, 320 k-points, spin-polarised): from 51 s (2 steps) to 2.4 min (5 steps) on 16 vCPUs (AMD EPYC), summing to 12 min."]}}